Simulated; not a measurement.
{"formula": "RuIrZn", "space_group": "I4mm", "property": "relaxed structure and formation energy", "method": {"name": "r²SCAN", "program": "dft", "known_error": "On alloys and other crystals with few anions or none in our tests, it missed measured formation enthalpies by 0.05 eV per atom and volumes by 1.5% on average. Its competing phases and elements may have used any of our builds. Put on one zero, their energies agreed within 0.13 meV per atom in nine of ten, but about one magnetic run in fifty ended in another state."}, "notes": ["A learned potential took the relaxation's first steps, and DFT finished it. No distortion of lower symmetry was looked for, except any that an order of spins or orbitals brings, so the crystal may be unstable against one.", "The values with spin–orbit coupling rest on a further run, with no atom moved. All the others leave it out.", "The hull is built from a list of measured and predicted phases of these elements, in the same method. Most of those were relaxed by a learned potential and then loosely by DFT, which in a few left the potential's cell as it was.", "In our tests the cohesive energies of 22 transition metals missed by 0.4 eV per atom on average, and a compound carries its elements' errors in proportion.", "The states at the Fermi level are averaged over about 0.1 eV.", "The formation energy is relative to hcp Ru, fcc Ir and hcp Zn.", "Our list of phases has no other structure of this formula, so none was compared."], "structure": {"cell": {"a": 2.72, "c": 11.268}, "sites": [["Ru", "2a", 0, 0, 0], ["Ir", "2a", 0, 0, 0.3459], ["Zn", "2a", 0, 0, 0.6726]], "relaxed_in": "r²SCAN", "before_relaxation": {"source": "a calculated one from the Alexandria database", "space_group": "I4mm", "cell": {"a": 2.746, "c": 11.398}, "sites": [["Ru", "2a", 0, 0, 0], ["Ir", "2a", 0, 0, 0.3461], ["Zn", "2a", 0, 0, 0.6726]]}}, "values": {"formation_energy_eV_per_atom": -0.09, "energy_above_hull_meV_per_atom": 88, "cohesive_energy_eV_per_atom": 5.05, "band_gap_eV": 0.0, "states_at_fermi_level_per_eV_per_atom": 0.68, "unenhanced_sommerfeld_coefficient_mJ_per_K2_per_mol_of_atoms": 1.59, "density_g_per_cm3": 14.29, "volume_Å3_per_atom": 13.9, "magnetic_order": "none", "formation_energy_with_spin_orbit_eV_per_atom": -0.09, "band_gap_with_spin_orbit_eV": 0.0, "states_at_fermi_level_with_spin_orbit_per_eV_per_atom": 0.68, "dimensions_of_bonding": 3, "is_polar": true, "nearest_neighbours_Å": {"Ru–Ir": 2.59, "Zn–Zn": 2.72}, "neighbours": {"Ru": "4 Ir at 2.59 Å, 4 Ru at 2.72 Å and 4 Zn at 2.74 Å [cuboctahedron]", "Ir": "4 Ru at 2.59 Å, 4 Ir at 2.72 Å and 4 Zn at 2.74 Å [cuboctahedron]", "Zn": "4 Zn at 2.72 Å, 4 Ru at 2.74 Å and 4 Ir at 2.74 Å [cuboctahedron]"}, "lowest_mixture_of_other_formulas": [{"formula": "Ru3Ir", "space_group": "P6_3/mmc", "share_of_atoms": 0.444, "formation_energy_eV_per_atom": -0.058, "structure_is_from": "the Materials Project"}, {"formula": "Ir4Zn9", "space_group": "I4/mmm", "share_of_atoms": 0.289, "formation_energy_eV_per_atom": -0.305, "structure_is_from": "our own calculations"}, {"formula": "IrZn", "space_group": "C2/m", "share_of_atoms": 0.267, "formation_energy_eV_per_atom": -0.24, "structure_is_from": "OQMD"}], "energy_above_that_mixture_meV_per_atom": 88}, "notes_on_the_results": {"notes": ["No lower state came from starting with parallel or opposed spins. The first, coarse run had moments, which died in the relaxation."]}, "run_times": {"relaxation_and_ground_state": ["The learned potential PET-MAD, first guess at the structure, which DFT may not use (3 atoms): 13 s on 4 vCPUs (Intel Xeon).", "r²SCAN single point, 8 runs: from 5 s (3 atoms, 800 k-points, light settings) to 25 s (6 atoms, 400 k-points, spin-polarised, light settings) on 4 vCPUs (AMD EPYC), summing to 96 s.", "r²SCAN relaxation, 2 runs (3 atoms, 1,125 k-points, spin-polarised, 6 steps): 23 to 28 s each on 4 vCPUs (AMD EPYC).", "r²SCAN relaxation (3 atoms, 5,400 k-points, 5 steps): 13 s on 16 vCPUs (AMD EPYC).", "r²SCAN single point with band energies (3 atoms, 1,125 k-points, bands at 387 k-points): 11 s on 4 vCPUs (AMD EPYC).", "r²SCAN single point with density of states (3 atoms, 3,087 k-points): 15 s on 4 vCPUs (AMD EPYC).", "r²SCAN+SOC single point with density of states (3 atoms, 3,087 k-points): 11 s on 16 vCPUs (AMD EPYC).", "Together these used 19 vCPU-minutes."]}}